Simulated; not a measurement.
{"formula": "Hf4FeCo", "space_group": "I422", "property": "surface energy and work function", "of": {"face": "(2 1 1)", "terminations": ["Co, with Hf at 0.18 Å beneath it as cut", "Fe, with Hf at 0.18 Å beneath it as cut"]}, "method": {"name": "r²SCAN on a slab", "program": "dft", "known_error": "In our r²SCAN tests on four faces of Fe and Ni, work functions were 0.25 to 1.0 eV too low, and Fe's mean surface energy matched measurement; other magnets' are untested."}, "notes": ["The slab was started in the crystal's magnetic order, and no other was tried at the face.", "The surface stress is rough: in our test on one face of a metal, it went from 0.8 to 1.9 N/m with the mesh and the thickness.", "The moments are sizes, for each element's outermost atoms, however deep those lie. Each is within a sphere whose radius is about 0.4 of its atom's shortest bond, so a change in that bond at the face changes the value by that alone.", "The cut breaks 29.9 Hf–Hf (3.07 to 3.56 Å), 9.2 Hf–Co (2.68 Å), 9.2 Hf–Fe (2.68 Å) and 2.3 Fe–Co (2.80 Å) bonds per nm², for the two new faces together.", "The slab's two sides differ, so its energy and stress are their means, and any pair of numbers is in the order of the terminations.", "The slab is bare and stoichiometric. A learned potential (PET-OMat) chose its cut and starting positions, from which r²SCAN relaxed it, with its middle held. A reconstruction may have been missed, and no other thickness was tried.", "The values leave out spin–orbit coupling.", "The remaining notes are on the crystal's structure and ground state.", "r²SCAN puts the magnetic metals Cr, Fe and Co too low in energy beside many of their compounds, so one that has been made can seem unstable, most of all where that element is among its competing phases.", "r²SCAN can give a metal moments that are too large, or that the real one lacks, and can choose the wrong order."], "caution": "The crystal's structure or ground state is in some doubt; see the notes after the results.", "values": {"mean_surface_energy_J_per_m2": 2.07, "work_function_eV": [4.03, 3.91], "mean_tensile_surface_stress_averaged_over_directions_N_per_m": 1.3, "outer_atoms_move_out_from_slab_middle_A": [{"Co": -0.16}, {"Fe": -0.01}], "moment_within_spheres_of_topmost_atoms_μB": [{"Co": 1.16, "Fe": 1.18}, {"Co": 0.21, "Fe": 2.54}], "their_moment_within_spheres_in_the_crystal_μB": [{"Co": 0.68, "Fe": 1.07}, {"Co": 0.68, "Fe": 1.07}]}, "structure": {"cell": {"a": 6.206, "c": 5.601}, "sites": [["Hf", "8j", 0.3228, 0.8228, 0.25], ["Fe", "2a", 0, 0, 0], ["Co", "2b", 0, 0, 0.5]], "relaxed_in": "r²SCAN", "starting_structure": "a calculated one from the Alexandria database", "slab": {"atoms": 60, "thickness_A": 12.4, "surface_cell": {"a": 9.47, "b": 10.22, "gamma": 63.8}}}, "ground_state": {"method": "r²SCAN", "program": "dft", "energy_above_hull_meV_per_atom": 88, "magnetic_order": "antiferromagnetic"}, "notes_on_the_results": {"notes": ["The remaining notes are on the crystal's structure and ground state.", "In its magnetic order, a distortion strains the crystal by up to 0.3%, which is averaged out in the structure that is given."]}, "run_times": {"this_property": ["The learned potential PET-OMat, first guess at the structure, which DFT may not use (12 atoms): 13 s on 4 vCPUs (AMD EPYC).", "The learned potential PET-OMat, screening and relaxations of candidate slabs, 3 runs (at most 96 atoms): from 40 s (1 face) to 3.6 min (13 faces) on 16 vCPUs (AMD EPYC), summing to 5.5 min.", "r²SCAN relaxation in a fixed cell, 3 runs (spin-polarised, cell with vacuum): from 15 min (36 atoms, 28 k-points, 6 steps) to 35 min (48 atoms, 35 k-points, 10 steps) on 16 vCPUs, summing to 71 min.", "r²SCAN single point, 6 runs (spin-polarised): from 5.5 min (12 atoms, 1,056 k-points) to 27 min (48 atoms, 70 k-points, cell with vacuum) on 16 vCPUs (Intel Xeon), summing to 83 min.", "r²SCAN relaxation in a fixed cell, with its SCF unconverged (24 atoms, 49 k-points, spin-polarised, cell with vacuum): 49 min on 16 vCPUs (Intel Xeon).", "r²SCAN relaxation in a fixed cell, unfinished (24 atoms, 49 k-points, spin-polarised, cell with vacuum): 5.0 h on 32 vCPUs (Intel Xeon).", "r²SCAN relaxation in a fixed cell, unfinished (48 atoms, 28 k-points, spin-polarised, cell with vacuum): 6.0 h on 16 vCPUs (Intel Xeon).", "Together these used 312 vCPU-hours.", "These runs were for 5 cuts of its faces together."]}}